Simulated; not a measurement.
{"series": "Core levels after adsorption of AlMe2Cl on Si(100)", "what_changes": "how the surface is ended", "about": "These values are gathered from the members' own records, and the series may have further members that aren't given here. A pair of members is compared in the methods that have both. The methods disagree on it if two put it in opposite orders, each by more than any stated margin, and it's otherwise too close to tell if one is within that margin. Signs are counted likewise. A percentage is null where the mean size is within the margin. Agreement between methods doesn't show that they're right.", "quantities": [{"quantity": "Al 2p3/2 binding energy from the clean face's vacuum level, in eV", "methods_and_checks": ["Plane-wave PAW DFT in VASP 6.6.1, as the difference of total energies with and without a core hole, corrected on a surface for the hole's periodic images. Each functional takes the same structure, which r²SCAN+rVV10 in our DFT code relaxed, mostly from a learned potential's proposal. Each element's binding energies are tied to one measured line, so the functionals' agreement on their size shows little, and it's their changes between members that test them. The runs have a frozen core, and on our test molecules r²SCAN's 2p shifts of Al, Si, P and S were on average 6 to 7% larger than all-electron PySCF's, by up to 0.6 eV, and some metals' were off by as large a share or more. A small shift whose initial- and final-state parts nearly cancel can be off by a larger one. A member with unlike atoms of an element gives the sort that its note names. Unless the quantity names an element, that atom can be of another element from one member to the next, as the one that binds comes first. Outside metals each face has its own zero, its vacuum level, so a change of binding energy between faces includes that of their potentials, and spectra wouldn't show it as it stands. Members can differ in their site and coverage, and their own records have the known errors."], "members": [{"member": "bare Si(100), with buckled dimers (p(2×2))", "note": "2p3/2 of Al in AlMe2Cl, bonded to 2 C and Cl, and to Si of the surface; its own record has a doubt; its sort is unchecked against measurements", "r²SCAN": 77.99, "HSE06": 77.93, "PBEsol": 77.91}, {"member": "Si(100)-(2×1), with one F on each dimer atom", "note": "2p3/2 of Al in AlMe2Cl, bonded to 2 C and Cl, and to F of the surface; its sort is unchecked against measurements", "r²SCAN": 79.54, "HSE06": 79.51, "PBEsol": 79.38}, {"member": "Si(100)-(2×1), with one NH₂ and one H on each dimer, and every NH₂ on the same side of the row", "note": "2p3/2 of Al in AlMe2Cl, bonded to 2 C and Cl, and to N of the surface; its sort is unchecked against measurements", "r²SCAN": 77.35, "HSE06": 77.29, "PBEsol": 77.22}, {"member": "Si(100)-(2×1), with one OH and one H on each dimer, and every OH on the same side of the row", "note": "2p3/2 of Al in AlMe2Cl, bonded to 2 C and Cl, and to O of the surface; its sort is unchecked against measurements", "r²SCAN": 77.85, "HSE06": 77.79, "PBEsol": 77.7}], "agreement": {"margin": 0.1, "all methods": {"on_each_member's_sign": {"agree": 4, "disagree": 0}, "on_each_pair's_order": {"agree": 6, "disagree": 0}}, "HSE06 against r²SCAN": {"on_each_member's_sign": {"agree": 4, "disagree": 0}, "on_each_pair's_order": {"agree": 6, "disagree": 0}, "mean_difference": -0.0525, "mean_absolute_difference_as_percent_of_the_mean_size": 0.1, "mean_absolute_difference_in_changes_between_members_as_percent_of_their_mean_size": 1.3}, "PBEsol against r²SCAN": {"on_each_member's_sign": {"agree": 4, "disagree": 0}, "on_each_pair's_order": {"agree": 6, "disagree": 0}, "mean_difference": -0.13, "mean_absolute_difference_as_percent_of_the_mean_size": 0.2, "mean_absolute_difference_in_changes_between_members_as_percent_of_their_mean_size": 3.9}}}, {"quantity": "shift from free AlMe2Cl's Al bonded to 2 C and Cl, in eV", "methods_and_checks": ["Plane-wave PAW DFT in VASP 6.6.1, as the difference of total energies with and without a core hole, corrected on a surface for the hole's periodic images. Each functional takes the same structure, which r²SCAN+rVV10 in our DFT code relaxed, mostly from a learned potential's proposal. Each element's binding energies are tied to one measured line, so the functionals' agreement on their size shows little, and it's their changes between members that test them. The runs have a frozen core, and on our test molecules r²SCAN's 2p shifts of Al, Si, P and S were on average 6 to 7% larger than all-electron PySCF's, by up to 0.6 eV, and some metals' were off by as large a share or more. A small shift whose initial- and final-state parts nearly cancel can be off by a larger one. A member with unlike atoms of an element gives the sort that its note names. Unless the quantity names an element, that atom can be of another element from one member to the next, as the one that binds comes first. Outside metals each face has its own zero, its vacuum level, so a change of binding energy between faces includes that of their potentials, and spectra wouldn't show it as it stands. Members can differ in their site and coverage, and their own records have the known errors."], "members": [{"member": "bare Si(100), with buckled dimers (p(2×2))", "note": "2p3/2 of Al in AlMe2Cl, bonded to 2 C and Cl, and to Si of the surface; counted from free AlMe2Cl's Al bonded to 2 C and Cl; its own record has a doubt; its sort is unchecked against measurements", "r²SCAN": -2.47, "HSE06": -2.5, "PBEsol": -2.46}, {"member": "Si(100)-(2×1), with one F on each dimer atom", "note": "2p3/2 of Al in AlMe2Cl, bonded to 2 C and Cl, and to F of the surface; counted from free AlMe2Cl's Al bonded to 2 C and Cl; its sort is unchecked against measurements", "r²SCAN": -0.91, "HSE06": -0.92, "PBEsol": -0.99}, {"member": "Si(100)-(2×1), with one NH₂ and one H on each dimer, and every NH₂ on the same side of the row", "note": "2p3/2 of Al in AlMe2Cl, bonded to 2 C and Cl, and to N of the surface; counted from free AlMe2Cl's Al bonded to 2 C and Cl; its sort is unchecked against measurements", "r²SCAN": -3.1, "HSE06": -3.14, "PBEsol": -3.15}, {"member": "Si(100)-(2×1), with one OH and one H on each dimer, and every OH on the same side of the row", "note": "2p3/2 of Al in AlMe2Cl, bonded to 2 C and Cl, and to O of the surface; counted from free AlMe2Cl's Al bonded to 2 C and Cl; its sort is unchecked against measurements", "r²SCAN": -2.61, "HSE06": -2.64, "PBEsol": -2.66}], "agreement": {"margin": 0.1, "all methods": {"on_each_member's_sign": {"agree": 4, "disagree": 0}, "on_each_pair's_order": {"agree": 6, "disagree": 0}}, "HSE06 against r²SCAN": {"on_each_member's_sign": {"agree": 4, "disagree": 0}, "on_each_pair's_order": {"agree": 6, "disagree": 0}, "mean_difference": -0.0275, "mean_absolute_difference_as_percent_of_the_mean_size": 1.2, "mean_absolute_difference_in_changes_between_members_as_percent_of_their_mean_size": 1.3}, "PBEsol against r²SCAN": {"on_each_member's_sign": {"agree": 4, "disagree": 0}, "on_each_pair's_order": {"agree": 6, "disagree": 0}, "mean_difference": -0.0425, "mean_absolute_difference_as_percent_of_the_mean_size": 2.1, "mean_absolute_difference_in_changes_between_members_as_percent_of_their_mean_size": 4.0}}}, {"quantity": "Cl 2p3/2 binding energy from the clean face's vacuum level, in eV", "methods_and_checks": ["Plane-wave PAW DFT in VASP 6.6.1, as the difference of total energies with and without a core hole, corrected on a surface for the hole's periodic images. Each functional takes the same structure, which r²SCAN+rVV10 in our DFT code relaxed, mostly from a learned potential's proposal. Each element's binding energies are tied to one measured line, so the functionals' agreement on their size shows little, and it's their changes between members that test them. The runs have a frozen core, and on our test molecules r²SCAN's 2p shifts of Al, Si, P and S were on average 6 to 7% larger than all-electron PySCF's, by up to 0.6 eV, and some metals' were off by as large a share or more. A small shift whose initial- and final-state parts nearly cancel can be off by a larger one. A member with unlike atoms of an element gives the sort that its note names. Unless the quantity names an element, that atom can be of another element from one member to the next, as the one that binds comes first. Outside metals each face has its own zero, its vacuum level, so a change of binding energy between faces includes that of their potentials, and spectra wouldn't show it as it stands. Members can differ in their site and coverage, and their own records have the known errors."], "members": [{"member": "bare Si(100), with buckled dimers (p(2×2))", "note": "2p3/2 of Cl in AlMe2Cl, bonded to Al, and to Si of the surface; its own record has a doubt; its sort is unchecked against measurements", "r²SCAN": 204.6, "HSE06": 204.54, "PBEsol": 204.52}, {"member": "Si(100)-(2×1), with one F on each dimer atom", "note": "2p3/2 of Cl in AlMe2Cl, bonded to Al; its sort is unchecked against measurements", "r²SCAN": 204.37, "HSE06": 204.37, "PBEsol": 204.35}, {"member": "Si(100)-(2×1), with one NH₂ and one H on each dimer, and every NH₂ on the same side of the row", "note": "2p3/2 of Cl in AlMe2Cl, bonded to Al; its sort is unchecked against measurements", "r²SCAN": 202.75, "HSE06": 202.72, "PBEsol": 202.76}, {"member": "Si(100)-(2×1), with one OH and one H on each dimer, and every OH on the same side of the row", "note": "2p3/2 of Cl in AlMe2Cl, bonded to Al; its sort is unchecked against measurements", "r²SCAN": 203.17, "HSE06": 203.14, "PBEsol": 203.17}], "agreement": {"margin": 0.1, "all methods": {"on_each_member's_sign": {"agree": 4, "disagree": 0}, "on_each_pair's_order": {"agree": 6, "disagree": 0}}, "HSE06 against r²SCAN": {"on_each_member's_sign": {"agree": 4, "disagree": 0}, "on_each_pair's_order": {"agree": 6, "disagree": 0}, "mean_difference": -0.03, "mean_absolute_difference_as_percent_of_the_mean_size": 0.0, "mean_absolute_difference_in_changes_between_members_as_percent_of_their_mean_size": 2.7}, "PBEsol against r²SCAN": {"on_each_member's_sign": {"agree": 4, "disagree": 0}, "on_each_pair's_order": {"agree": 6, "disagree": 0}, "mean_difference": -0.0225, "mean_absolute_difference_as_percent_of_the_mean_size": 0.0, "mean_absolute_difference_in_changes_between_members_as_percent_of_their_mean_size": 4.3}}}, {"quantity": "shift from free AlMe2Cl's Cl bonded to Al, in eV", "methods_and_checks": ["Plane-wave PAW DFT in VASP 6.6.1, as the difference of total energies with and without a core hole, corrected on a surface for the hole's periodic images. Each functional takes the same structure, which r²SCAN+rVV10 in our DFT code relaxed, mostly from a learned potential's proposal. Each element's binding energies are tied to one measured line, so the functionals' agreement on their size shows little, and it's their changes between members that test them. The runs have a frozen core, and on our test molecules r²SCAN's 2p shifts of Al, Si, P and S were on average 6 to 7% larger than all-electron PySCF's, by up to 0.6 eV, and some metals' were off by as large a share or more. A small shift whose initial- and final-state parts nearly cancel can be off by a larger one. A member with unlike atoms of an element gives the sort that its note names. Unless the quantity names an element, that atom can be of another element from one member to the next, as the one that binds comes first. Outside metals each face has its own zero, its vacuum level, so a change of binding energy between faces includes that of their potentials, and spectra wouldn't show it as it stands. Members can differ in their site and coverage, and their own records have the known errors."], "members": [{"member": "bare Si(100), with buckled dimers (p(2×2))", "note": "2p3/2 of Cl in AlMe2Cl, bonded to Al, and to Si of the surface; counted from free AlMe2Cl's Cl bonded to Al; its own record has a doubt; its sort is unchecked against measurements", "r²SCAN": -0.75, "HSE06": -0.79, "PBEsol": -0.85}, {"member": "Si(100)-(2×1), with one F on each dimer atom", "note": "2p3/2 of Cl in AlMe2Cl, bonded to Al; counted from free AlMe2Cl's Cl bonded to Al; its sort is unchecked against measurements", "r²SCAN": -0.98, "HSE06": -0.96, "PBEsol": -1.02}, {"member": "Si(100)-(2×1), with one NH₂ and one H on each dimer, and every NH₂ on the same side of the row", "note": "2p3/2 of Cl in AlMe2Cl, bonded to Al; counted from free AlMe2Cl's Cl bonded to Al; its sort is unchecked against measurements", "r²SCAN": -2.6, "HSE06": -2.61, "PBEsol": -2.61}, {"member": "Si(100)-(2×1), with one OH and one H on each dimer, and every OH on the same side of the row", "note": "2p3/2 of Cl in AlMe2Cl, bonded to Al; counted from free AlMe2Cl's Cl bonded to Al; its sort is unchecked against measurements", "r²SCAN": -2.19, "HSE06": -2.19, "PBEsol": -2.2}], "agreement": {"margin": 0.1, "all methods": {"on_each_member's_sign": {"agree": 4, "disagree": 0}, "on_each_pair's_order": {"agree": 6, "disagree": 0}}, "HSE06 against r²SCAN": {"on_each_member's_sign": {"agree": 4, "disagree": 0}, "on_each_pair's_order": {"agree": 6, "disagree": 0}, "mean_difference": -0.0075, "mean_absolute_difference_as_percent_of_the_mean_size": 1.1, "mean_absolute_difference_in_changes_between_members_as_percent_of_their_mean_size": 2.8}, "PBEsol against r²SCAN": {"on_each_member's_sign": {"agree": 4, "disagree": 0}, "on_each_pair's_order": {"agree": 6, "disagree": 0}, "mean_difference": -0.04, "mean_absolute_difference_as_percent_of_the_mean_size": 2.5, "mean_absolute_difference_in_changes_between_members_as_percent_of_their_mean_size": 4.4}}}, {"quantity": "C 1s binding energy from the clean face's vacuum level, in eV", "methods_and_checks": ["Plane-wave PAW DFT in VASP 6.6.1, as the difference of total energies with and without a core hole, corrected on a surface for the hole's periodic images. Each functional takes the same structure, which r²SCAN+rVV10 in our DFT code relaxed, mostly from a learned potential's proposal. Each element's binding energies are tied to one measured line, so the functionals' agreement on their size shows little, and it's their changes between members that test them. The runs have a frozen core, and on our test molecules r²SCAN's 2p shifts of Al, Si, P and S were on average 6 to 7% larger than all-electron PySCF's, by up to 0.6 eV, and some metals' were off by as large a share or more. A small shift whose initial- and final-state parts nearly cancel can be off by a larger one. A member with unlike atoms of an element gives the sort that its note names. Unless the quantity names an element, that atom can be of another element from one member to the next, as the one that binds comes first. Outside metals each face has its own zero, its vacuum level, so a change of binding energy between faces includes that of their potentials, and spectra wouldn't show it as it stands. Members can differ in their site and coverage, and their own records have the known errors."], "members": [{"member": "bare Si(100), with buckled dimers (p(2×2))", "note": "1s of C in AlMe2Cl, bonded to 3 H and Al; its own record has a doubt; its sort is unchecked against measurements", "r²SCAN": 288.25, "HSE06": 288.25, "PBEsol": 288.31}, {"member": "Si(100)-(2×1), with one F on each dimer atom", "note": "1s of C in AlMe2Cl, bonded to 3 H and Al; its sort is unchecked against measurements", "r²SCAN": 289.06, "HSE06": 289.11, "PBEsol": 289.14}, {"member": "Si(100)-(2×1), with one NH₂ and one H on each dimer, and every NH₂ on the same side of the row", "note": "1s of C in AlMe2Cl, bonded to 3 H and Al; its sort is unchecked against measurements", "r²SCAN": 287.59, "HSE06": 287.63, "PBEsol": 287.67}, {"member": "Si(100)-(2×1), with one OH and one H on each dimer, and every OH on the same side of the row", "note": "1s of C in AlMe2Cl, bonded to 3 H and Al; its sort is unchecked against measurements", "r²SCAN": 287.87, "HSE06": 287.9, "PBEsol": 287.95}], "agreement": {"margin": 0.1, "all methods": {"on_each_member's_sign": {"agree": 4, "disagree": 0}, "on_each_pair's_order": {"agree": 6, "disagree": 0}}, "HSE06 against r²SCAN": {"on_each_member's_sign": {"agree": 4, "disagree": 0}, "on_each_pair's_order": {"agree": 6, "disagree": 0}, "mean_difference": 0.03, "mean_absolute_difference_as_percent_of_the_mean_size": 0.0, "mean_absolute_difference_in_changes_between_members_as_percent_of_their_mean_size": 3.3}, "PBEsol against r²SCAN": {"on_each_member's_sign": {"agree": 4, "disagree": 0}, "on_each_pair's_order": {"agree": 6, "disagree": 0}, "mean_difference": 0.075, "mean_absolute_difference_as_percent_of_the_mean_size": 0.0, "mean_absolute_difference_in_changes_between_members_as_percent_of_their_mean_size": 1.3}}}, {"quantity": "shift from free AlMe2Cl's C bonded to 3 H and Al, in eV", "methods_and_checks": ["Plane-wave PAW DFT in VASP 6.6.1, as the difference of total energies with and without a core hole, corrected on a surface for the hole's periodic images. Each functional takes the same structure, which r²SCAN+rVV10 in our DFT code relaxed, mostly from a learned potential's proposal. Each element's binding energies are tied to one measured line, so the functionals' agreement on their size shows little, and it's their changes between members that test them. The runs have a frozen core, and on our test molecules r²SCAN's 2p shifts of Al, Si, P and S were on average 6 to 7% larger than all-electron PySCF's, by up to 0.6 eV, and some metals' were off by as large a share or more. A small shift whose initial- and final-state parts nearly cancel can be off by a larger one. A member with unlike atoms of an element gives the sort that its note names. Unless the quantity names an element, that atom can be of another element from one member to the next, as the one that binds comes first. Outside metals each face has its own zero, its vacuum level, so a change of binding energy between faces includes that of their potentials, and spectra wouldn't show it as it stands. Members can differ in their site and coverage, and their own records have the known errors."], "members": [{"member": "bare Si(100), with buckled dimers (p(2×2))", "note": "1s of C in AlMe2Cl, bonded to 3 H and Al; counted from free AlMe2Cl's C bonded to 3 H and Al; its own record has a doubt; its sort is unchecked against measurements", "r²SCAN": -1.65, "HSE06": -1.69, "PBEsol": -1.68}, {"member": "Si(100)-(2×1), with one F on each dimer atom", "note": "1s of C in AlMe2Cl, bonded to 3 H and Al; counted from free AlMe2Cl's C bonded to 3 H and Al; its sort is unchecked against measurements", "r²SCAN": -0.84, "HSE06": -0.83, "PBEsol": -0.86}, {"member": "Si(100)-(2×1), with one NH₂ and one H on each dimer, and every NH₂ on the same side of the row", "note": "1s of C in AlMe2Cl, bonded to 3 H and Al; counted from free AlMe2Cl's C bonded to 3 H and Al; its sort is unchecked against measurements", "r²SCAN": -2.31, "HSE06": -2.31, "PBEsol": -2.32}, {"member": "Si(100)-(2×1), with one OH and one H on each dimer, and every OH on the same side of the row", "note": "1s of C in AlMe2Cl, bonded to 3 H and Al; counted from free AlMe2Cl's C bonded to 3 H and Al; its sort is unchecked against measurements", "r²SCAN": -2.04, "HSE06": -2.04, "PBEsol": -2.05}], "agreement": {"margin": 0.1, "all methods": {"on_each_member's_sign": {"agree": 4, "disagree": 0}, "on_each_pair's_order": {"agree": 6, "disagree": 0}}, "HSE06 against r²SCAN": {"on_each_member's_sign": {"agree": 4, "disagree": 0}, "on_each_pair's_order": {"agree": 6, "disagree": 0}, "mean_difference": -0.0075, "mean_absolute_difference_as_percent_of_the_mean_size": 0.7, "mean_absolute_difference_in_changes_between_members_as_percent_of_their_mean_size": 3.1}, "PBEsol against r²SCAN": {"on_each_member's_sign": {"agree": 4, "disagree": 0}, "on_each_pair's_order": {"agree": 6, "disagree": 0}, "mean_difference": -0.0175, "mean_absolute_difference_as_percent_of_the_mean_size": 1.0, "mean_absolute_difference_in_changes_between_members_as_percent_of_their_mean_size": 1.5}}}]}